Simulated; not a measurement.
{"stack_from_the_bottom_up": "Al-terminated CuAl2(110) | about 3 O atoms per nm² | Al2-terminated CuAl2(110)", "subject": "The electrical resistance and the adhesion of a join that holds foreign atoms, such as an etch, a precursor or the air leaves, as at the floor of a via in a chip's wiring.", "series": ["Conductors on both sides of about 3 O atoms per nm² (what changes is the conductor)", "O between two crystals of Al-terminated CuAl2(110) (what changes is its amount)", "About 3 foreign atoms per nm² between two crystals of Al-terminated CuAl2(110) (what changes is their element)"], "method": {"structure": "Plane-wave PAW r²SCAN in our DFT code, at 0 K, with a smooth cutoff centred on 540 eV and no spin–orbit coupling. The slab has 104 atoms and 61 Å², with vacuum beyond it and a dipole correction. Its crystals share one plane lattice, at which each bulk was relaxed along the normal. Each lead's outer planes keep that bulk's spacing, and the upper ones move as one block. The rest was relaxed with 12 k-points in the plane and 0.2 eV of Gaussian smearing, without spin.", "search": "The learned potentials PET-MAD-XS and PET-MAD proposed forms, in 720 relaxations and short anneals. Those varied each crystal's translation and twin, the foreign atoms' places, those of a compound's unlike atoms, and the number of each lead's atoms at its face (by whole formula units), which come from or go to its bulk. 4 of 4 independent searches ended within 0.01 J/m² of PET-MAD's lowest. r²SCAN relaxed 13 forms, and the lowest that kept both leads' crystals whole is given. The faces, their orientation and the repeat were chosen, and the foreign atoms were kept at the join and from forming a gas's molecules, so their loss wasn't tried.", "resistance": "Landauer transmission at zero bias between two semi-infinite perfect crystals, from plane-wave PAW DFT in our DFT code, in r²SCAN, PBEsol and LAK (the meta-GGA of Lebeda, Aschebrock and Kümmel), all on one structure. The junction's potential comes from a slab of 191 atoms, with about 15 Å or more of each crystal, k-points that span 38 Å or more, a Gaussian smearing of 0.1 eV and no search for lower electronic states. Each crystal's potential comes from a bulk run of its own. The plane waves fade out smoothly around 540 eV in r²SCAN, 510 eV in PBEsol and 570 eV in LAK. The conductance per area, G, is averaged over the electrons' energies at 300 K, with the atoms at rest, and is summed over 100 inequivalent k-points in r²SCAN, on a fixed mesh of 14×14. With G₁ and G₂ the perfect crystals' ballistic conductances, the specific resistance is 1/G − (1/G₁ + 1/G₂)/2, a formula that takes the arriving electrons' directions to be randomised. 1 fΩ m² is 10⁻¹⁵ Ω m².", "adhesion": "The work of separation is the least that was found for a cut at the join, with the foreign atoms free to take any place on either face, so a fast crack may need more. The leads' atoms only relax after each such move, though that can rebuild a face. None comes from or goes to the bulk on parting, so the faces keep any vacancies of the join. The potentials relaxed 748 partings, and r²SCAN their best 6. Those came from two independent searches, whose works differed by 0.03 J/m² (1.4%). They tried other places for the foreign atoms only in cuts that ran among them or within about a plane of the nearest, though then from any depth, and only relaxed the other cuts. Each half keeps the stack's plane lattice, and was shaken and relaxed by r²SCAN, with no other search for reconstructions. The energies are single points with 28 k-points and 0.15 eV of smearing, extrapolated to none, each with a search for lower electronic states, which tries other magnetic orders in r²SCAN only. PBEsol and RPBE use r²SCAN's structures, scaled evenly to their own mean volume of the two leads."}, "checks_and_errors": {"resistance": "This method missed its lab check. On sharp joins of 27 pairs of elemental metals, the main method differed from the resistances measured in cold, mostly sputtered multilayers by a factor of 1.8 on average, with 16 too high, and several off by over threefold. A magnet counted by a quarter of the sum of its two spins' resistances. Without the 4 pairs that mix most in those samples the mean factor was 1.6. Where two pairs' measurements differ by over 75%, it ordered them rightly 83% of the time. Through a layer of h-BN it was many orders of magnitude under the one measurement, whose transferred sheet may not have been in clean contact. We found no usable measurement for a conducting liner, a residue or a compound's join. As a second code, SIESTA with TBtrans repeated 88 of our smaller junctions in PBEsol, on the same structures and by the same formula. Of those, 53 had a liner or residue, and 81 were drawn at random. It gave no result on 2 more. It hadn't finished 2 more. Our DFT code's whole resistance differed from SIESTA's by a median 1.9%, and by at most 17%.", "adhesion": "Works of adhesion missed our lab check, on 12 similar pairs, nearly all with Cu. Clean cells at 0 K differed from the measurements, most of which were made hot, by 99% of their size on average (10 too high).", "our_tests_of_these_stacks": "In 12 stacks, longer leads with refined k-points moved the resistance by under 4%, but by 9% through graphene. In eight, denser k-points moved the work by under 1%. The structure is far less sure. Nearly tied forms have differed twofold in resistance. In ten such joins a repeat of 1.6 to 2 times the area, with nearly the same amount, changed the resistance by a median 11% and by up to 33%. It changed the work by a median 11% and by up to 43%, except that the weakest join's doubled. Those changes include any misses of the searches. In 12 drawn at random, a search of twice the effort from another seed ended over 0.01 J/m² lower twice and higher twice, by up to 0.09 J/m² (about 4% of a typical work). ", "limits": "A join with foreign atoms is in the lowest form that was found with the conductors' faces free to rearrange, and not as a process would leave it. Leads of one conductor are aligned or twinned, so their clean join has no ordinary grain boundary and little or no resistance, whereas two conductors' has its own. The repeat is too small for wide islands. Semilocal functionals can make an oxide or a halide conduct too well."}, "layers_in_r²SCAN": {"lower CuAl2": {"crystal": "θ phase", "surface_cells": 3, "principal_strains_in_the_plane_percent": [0.0, 0.0], "strain_along_the_normal_percent": 0.0}, "O": {"atoms": {"O": 2}, "atoms_per_nm2": 3.3, "range_of_their_heights_A": 0.0}, "upper CuAl2": {"crystal": "θ phase", "surface_cells": 3, "principal_strains_in_the_plane_percent": [0.0, 0.0], "strain_along_the_normal_percent": 0.0, "least_angle_between_its_closest_rows_and_those_of_the_crystal_below_deg": 0}, "the_conductor's_atoms_at_the_join_beyond_two_perfect_faces": 0}, "resistance": {"by_method": {"r²SCAN": {"specific_resistance_fOhm_m2": 0.488, "conductance_per_fOhm_m2": 0.623, "perfect_crystal's_ballistic_conductance_per_fOhm_m2": 0.895, "percent_of_channels_reflected": 30.4, "change_in_the_resistance_on_every_other_k_point_percent": -2.5}, "PBEsol": {"specific_resistance_fOhm_m2": 0.454, "conductance_per_fOhm_m2": 0.6507, "perfect_crystal's_ballistic_conductance_per_fOhm_m2": 0.923, "percent_of_channels_reflected": 29.5, "change_in_the_resistance_on_every_other_k_point_percent": -0.9}, "LAK": {"specific_resistance_fOhm_m2": 0.505, "conductance_per_fOhm_m2": 0.6094, "perfect_crystal's_ballistic_conductance_per_fOhm_m2": 0.88, "percent_of_channels_reflected": 30.8, "change_in_the_resistance_on_every_other_k_point_percent": -2.0}}, "range_across_methods_as_percent_of_their_mean": 10.7, "what_it_adds_to_a_via_of_10_by_10_nm_in_r²SCAN_ohm": 4.88}, "adhesion": {"the weakest cut": {"work_of_separation_J_m2": {"r²SCAN": 2.2, "PBEsol": 2.42, "RPBE": 1.75}, "O_atoms_on_each_half": {"lower": 0, "upper": 2}, "outer_layers_of_each_relaxed_half_ending_at_its_face": {"lower": "3 Al / 6 Al / 3 Al / 6 Cu + 3 Al", "upper": "3 Al / 6 Cu / 2 Al / 1 Al / 6 Al + 2 O"}, "work_functions_of_the_parted_faces_in_r²SCAN_eV": {"lower half": 4.38, "upper half": 4.36}}}, "with_copper_for_comparison": {"Cu(111) | about 3 O atoms per nm² | Cu(111)": {"specific_resistance_fOhm_m2": {"r²SCAN": 0.345, "PBEsol": 0.337, "LAK": 0.352}, "work_of_separation_J_m2": {"r²SCAN": 2.54, "PBEsol": 2.65, "RPBE": 1.66}}}, "bonds_and_charges_in_r²SCAN": {"O": {"its_atoms": {"O": {"atoms": 2}}, "their_neighbours": {"O-O": {"shortest_A": 2.57}, "O-Al": {"shortest_A": 1.88, "within_2.24_A": {"for_each_atom": 4.0, "mean_A": 1.91}}, "O-Cu": {"shortest_A": 3.07}}, "the_leads'_atoms_that_it_touches_beyond_that_range": {"Al": {"atoms": 6}}}, "the leads' deeper relaxed planes": {"lower CuAl2": {"Al": {"atoms": 12}, "Cu": {"atoms": 6}}, "upper CuAl2": {"Al": {"atoms": 13}, "Cu": {"atoms": 6}}}}, "notes": ["From the bottom up, the repeat's layers of atoms around the O are 3 Al / 6 Cu / 3 Al / 6 Al + 2 O / 3 Al / 6 Cu / 3 Al, with 0.8, 0.7, 1.5, 1.5, 0.7 and 0.8 Å between their mean heights. The plane there that the fewest bonds between the leads' atoms cross has 89% as many as in the lower crystal, counting a bond as fading from 2.63 to 2.94 Å."], "structure": {"about": "The relaxed slab. Its first 21 atoms and its next 27 are perfect crystal, which the lower and the upper lead continue.", "cell_A": [[8.3567, 0.0, 0.0], [-4.0469, 7.3115, 0.0], [0.0, 0.0, 37.0]], "atoms_A": [["Al", 5.603, 0.054, 10.744], ["Al", -2.666, 4.929, 10.744], ["Al", 1.469, 2.492, 10.744], ["Al", 2.85, 0.109, 9.392], ["Al", 2.937, 4.983, 9.392], ["Al", -1.285, 2.546, 9.392], ["Al", 4.222, 2.437, 9.392], ["Al", 0.0, 0.0, 9.392], ["Al", 0.088, 4.874, 9.392], ["Al", 1.469, 2.492, 8.041], ["Al", 5.603, 0.054, 8.041], ["Al", -2.666, 4.929, 8.041], ["Cu", 1.425, 0.054, 7.27], ["Cu", 1.512, 4.929, 7.27], ["Cu", 5.647, 2.492, 7.27], ["Cu", -0.555, 6.147, 7.27], ["Cu", 3.58, 3.71, 7.27], ["Cu", -0.642, 1.273, 7.27], ["Al", 3.536, 1.273, 6.5], ["Al", 3.624, 6.147, 6.5], ["Al", -0.599, 3.71, 6.5], ["Cu", 3.579, 3.721, 24.308], ["Cu", -0.556, 6.158, 24.308], ["Cu", -0.643, 1.284, 24.308], ["Cu", 5.646, 2.503, 24.308], ["Cu", 1.511, 4.94, 24.308], ["Cu", 1.424, 0.066, 24.308], ["Al", 5.602, 0.066, 25.078], ["Al", 1.468, 2.503, 25.078], ["Al", -2.667, 4.94, 25.078], ["Al", 2.849, 0.12, 26.43], ["Al", -1.286, 2.557, 26.43], ["Al", 2.936, 4.994, 26.43], ["Al", 4.221, 2.448, 26.43], ["Al", 0.087, 4.886, 26.43], ["Al", -0.001, 0.011, 26.43], ["Al", 1.468, 2.503, 27.781], ["Al", -2.667, 4.94, 27.781], ["Al", 5.602, 0.066, 27.781], ["Cu", 1.511, 4.94, 28.551], ["Cu", 1.424, 0.066, 28.551], ["Cu", 5.646, 2.503, 28.551], ["Cu", 3.579, 3.721, 28.551], ["Cu", -0.556, 6.158, 28.551], ["Cu", -0.643, 1.284, 28.551], ["Al", 3.535, 1.284, 29.322], ["Al", -0.6, 3.721, 29.322], ["Al", 3.623, 6.158, 29.322], ["Al", 5.577, 0.072, 16.367], ["Al", -2.667, 4.932, 16.54], ["Al", 1.492, 2.48, 16.365], ["Cu", 1.511, 4.932, 15.793], ["Cu", 5.654, 2.525, 15.717], ["Cu", 1.415, 0.026, 15.717], ["Cu", 3.602, 3.736, 15.717], ["Cu", -0.644, 1.276, 15.793], ["Cu", -0.579, 6.128, 15.717], ["Al", 3.641, 6.139, 14.945], ["Al", -0.618, 3.724, 14.945], ["Al", 3.535, 1.276, 14.837], ["Al", 0.87, 6.202, 13.618], ["Al", 5.005, 3.768, 13.587], ["Al", 0.78, 1.329, 13.618], ["Al", 6.291, 1.22, 13.619], ["Al", -1.981, 6.093, 13.588], ["Al", 2.153, 3.659, 13.619], ["Al", 3.536, 1.273, 12.206], ["Al", 3.628, 6.145, 12.241], ["Al", -0.603, 3.713, 12.241], ["Cu", -0.552, 6.147, 11.493], ["Cu", 3.577, 3.711, 11.493], ["Cu", -0.643, 1.273, 11.514], ["Cu", 1.512, 4.929, 11.514], ["Cu", 5.649, 2.49, 11.493], ["Cu", 1.423, 0.057, 11.493], ["Al", 2.947, 5.042, 17.905], ["Al", 2.794, 0.021, 17.905], ["Al", -1.244, 2.587, 17.905], ["Al", 4.266, 7.28, 17.906], ["Al", 4.275, 2.534, 17.905], ["Al", 0.075, 4.824, 17.906], ["Al", 5.578, 0.075, 19.443], ["Al", 1.492, 2.484, 19.443], ["Al", -2.667, 4.935, 19.271], ["Cu", 5.654, 2.528, 20.093], ["Cu", 1.511, 4.935, 20.02], ["Cu", 1.415, 0.031, 20.093], ["Cu", -0.643, 1.279, 20.02], ["Cu", 3.601, 3.738, 20.093], ["Cu", -0.578, 6.131, 20.093], ["Al", 3.641, 6.143, 20.868], ["Al", 3.535, 1.279, 20.974], ["Al", -0.618, 3.728, 20.869], ["Al", 0.871, 6.208, 22.193], ["Al", 0.778, 1.337, 22.193], ["Al", 5.005, 3.776, 22.218], ["Al", 6.291, 1.226, 22.194], ["Al", 2.151, 3.666, 22.194], ["Al", -1.982, 6.099, 22.219], ["Al", 3.535, 1.284, 23.607], ["Al", -0.602, 3.723, 23.575], ["Al", 3.625, 6.157, 23.574], ["O", 2.43, 1.929, 17.905], ["O", 4.64, 0.626, 17.905]]}, "run_times": ["r²SCAN relaxation of a bulk crystal, in our DFT code (6 atoms): 23 s on 16 vCPUs (AMD EPYC).", "r²SCAN relaxation of the bulk crystals on their common plane lattice, in our DFT code (6 atoms): 23 s on 16 vCPUs (AMD EPYC).", "search for the stack's forms with the learned potentials PET-MAD-XS and PET-MAD, 4 runs (104 atoms): 1,214 to 1,570 s each on 16 vCPUs (AMD EPYC, Intel Xeon).", "r²SCAN relaxation of the stack, in our DFT code, 9 runs (104 to 107 atoms): 12 to 28 s each on one H200.", "r²SCAN relaxation of the stack, in our DFT code, 4 runs (104 atoms): 13 to 17 s each on one H100.", "r²SCAN single point of a strained bulk crystal, in our DFT code (6 atoms): 49 s on 16 vCPUs (AMD EPYC).", "r²SCAN single point, in our DFT code, 3 runs (48 to 104 atoms): 21 to 46 s each on one H200.", "search for the weakest cut with the learned potentials PET-MAD-XS and PET-MAD, 2 runs (104 atoms): 202 to 224 s each on 16 vCPUs (AMD EPYC).", "r²SCAN relaxation of one of the parted halves, in our DFT code, 12 runs (48 to 56 atoms): 8 to 15 s each on one H200.", "PBEsol relaxation of a bulk crystal, in our DFT code (6 atoms): 22 s on 16 vCPUs (AMD EPYC).", "PBEsol single point, in our DFT code (48 atoms): 17 s on one H100.", "RPBE relaxation of a bulk crystal, in our DFT code (6 atoms): 25 s on 16 vCPUs (AMD EPYC).", "RPBE single point, in our DFT code, 3 runs (48 to 104 atoms): 16 to 25 s each on one H200.", "PBEsol single point, in our DFT code, 2 runs (56 to 104 atoms): 20 to 23 s each on one H200.", "r²SCAN transmission in our DFT code (191 atoms): 70 s on one H200.", "PBEsol transmission in our DFT code (191 atoms): 63 s on one H200.", "LAK transmission in our DFT code (191 atoms): 71 s on one H200."]}